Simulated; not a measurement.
{"title": "SiH₂(g) → SiH₂*, at the two atoms of one dimer (bare Ge and bare Ge) on Ge(001)-2×1", "sort": "addition to dangling bonds", "process": "epitaxy on Ge from the vapour, or its doping, pretreatment or contamination", "equation": "SiH₂(g) → SiH₂*", "surface": "Ge(001)-2×1: rows of dimers, eight to a cell. It is clean. The site is the two atoms of one dimer (Ge and Ge), which are bare. In the equation, * marks a group on the surface.", "molecules": ["silylene"], "series": [{"series": "addition to dangling bonds, as the crystal changes (reaction: SiH₂(g) → SiH₂*; face: (001)-2×1; cover of the other sites: none; site: the two atoms of one dimer)", "what_changes": "the crystal", "here": "Ge, at the two atoms of one dimer (bare Ge and bare Ge)"}, {"series": "addition to dangling bonds, as the reaction changes (crystal: Ge; face: (001)-2×1; cover of the other sites: none; at the two atoms of one dimer (bare Ge and bare Ge))", "what_changes": "the reaction", "here": "SiH₂(g) → SiH₂*"}, {"series": "addition to dangling bonds, as the cover of the other sites changes (reaction: SiH₂(g) → SiH₂*; crystal: Ge; face: (001)-2×1; at the two atoms of one dimer (bare Ge and bare Ge))", "what_changes": "the cover of the other sites", "here": "none"}, {"series": "addition to dangling bonds, as the site changes (reaction: SiH₂(g) → SiH₂*; crystal: Ge; face: (001)-2×1; cover of the other sites: none)", "what_changes": "the site", "here": "at the two atoms of one dimer (bare Ge and bare Ge)"}], "method": {"slab": "The slab has 7 atomic layers, and was built at the bulk's r²SCAN+rVV10 lattice constants. Its lowest two layers are held, as is the underside's ending of H. The top's reconstruction and cover were chosen, and weren't tested against others. For this record DFT relaxed all but the 64 held atoms of the slab's 144 (Ge₁₁₂H₃₂), in a periodic cell of 16.00 by 16.00 Å at 90° (2.56 nm²) that is 27.5 Å high.", "dft": "Plane-wave PAW DFT in our DFT code, with a cutoff of 510 eV (around which the plane waves fade out), the single k-point (0.25, 0.25), Gaussian smearing of 0.02 eV and a dipole correction. Each gas is one molecule in a box, at the same cutoff. Structures were converged on r²SCAN+rVV10's own forces, to 0.03 eV/Å unless a doubt says otherwise, by our optimiser, in which a learned potential only chooses the next point. Each energy is then a single point with a search for lower electronic states, magnetic ones included. The values in HSE06-D3(BJ), rev-vdW-DF2 and RPBE are such single points on r²SCAN+rVV10's structures, and not those methods' own minima or saddles. RPBE has no dispersion term, so can put a state that dispersion binds, as it does a large adsorbed molecule, far too high.", "search": "Paths were searched with the potential PET-MAD (PET-MAD-S 1.6, learned from r²SCAN without spin), with D3(BJ) added. From 1 choice of reacting atoms it relaxed 80 poses with the bonds half made, tried to climb from 4 of them to saddles, and drove the bonds from 10 other starts, and found 10 paths, repeats included. One of the lowest paths was then tried in DFT. A lower path, or another reaction altogether, may exist. Any barrier between the gas and the path's start wasn't searched for in DFT.", "zero_point_terms": "They are harmonic, from the vibrations of 9 atoms at and around the reacting bonds, with all the others held. Each is for r²SCAN+rVV10's own states, and needn't suit a method whose value is between others."}, "known_errors": ["This sort of step missed our check against measurements. Against the measured activation energy of acetylene's sticking on Si(001), with zero-point terms added and the lowest of our mechanisms, r²SCAN+rVV10 was 0.50 eV too low (311% of its size). On the same structures the error was 0.48 eV (302%) in HSE06-D3(BJ), 0.41 eV (255%) in rev-vdW-DF2, 0.01 eV (6%) in RPBE. An apparent activation energy of sticking is only a rough measure of the saddle's energy from the gas.", "In 94 random steps of this kind, a second search with two to four times the tries found a path more than 0.1 eV lower, or one with no barrier, in 6, where barriers averaged 1.0 eV. Six slower ones hadn't ended, and neither search can find a mechanism that wasn't among its routes.", "On our structures, mostly of non-metals, VASP's single points repeated 133 of r²SCAN+rVV10's barriers to 0.008 eV on average (1% of their mean size), and 159 reaction energies to 0.012 eV (1%). A finer k-mesh moved such values by under 0.01 eV on average (under 1%), and by 0.17 eV at most.", "Energies are electronic ones, extrapolated to no smearing, with no zero-point, thermal or entropy terms and no spin–orbit coupling. They hold for this slab and coverage, and the slab's size wasn't varied for this case."], "doubts": ["Some of these results are doubtful; see the notes after them."], "reacting_bonds": {"site_and_mechanism": "the Si atom bridges the two sites", "bonds_to_form": ["Si145–Ge11", "Si145–Ge12"]}, "outcome": "No barrier was found along this path. DFT followed it downhill to the reacted state. It starts 0.32 eV below the reactants apart, with the gas's nearest atom 3.7 Å from one of the surface's.", "values": [{"quantity": "barrier from the path's start to its end", "definition": "No saddle was found, in r²SCAN+rVV10. The other methods didn't test that.", "eV": {"r²SCAN+rVV10": 0.0}}, {"quantity": "reaction energy", "definition": "The energy of the path's end less that of the reactants apart. It's negative where the step releases energy. The product is the minimum in which this path ends, and may not be the lowest.", "eV": {"r²SCAN+rVV10": -3.17, "HSE06-D3(BJ)": -3.1, "rev-vdW-DF2": -2.64, "RPBE": -2.31}, "agreement": "The slab's 3 methods with dispersion agree on the sign, and span 0.53 eV, or 17% of r²SCAN+rVV10's value. RPBE, without dispersion, has the same sign as r²SCAN+rVV10.", "zero_point_term_to_add_eV": {"r²SCAN+rVV10": 0.15}}], "states": {"about": "All of these are r²SCAN+rVV10's, unless a key names another method. An atom's number is its place in the cell, and a bonded neighbour is any atom within about 1.3 times the sum of the covalent radii, which at a saddle can be a mere contact. Energies count from the surface before the step, with any arriving gas far away. Stiff vibrations are the harmonic ones above 1300 cm⁻¹, of the atoms around the reacting bonds alone. Bader's charges are left out where their basins were doubtful, and on a slab with covalent bonds between like atoms, where their signs can mislead. Löwdin's are on another scale, and are too positive by the electrons that their orbitals miss, as their mean shows. A slab's gap and edges are those of the whole thin slab at its k-points, surface states and underside included, so they aren't the material's own. Those points omit Γ, so they can overstate even the slab's gap, and serve only to compare states. Where a molecule has no bound empty level, its LUMO is a state of its box. The dipole is the whole cell's, and is positive where its positive end is on top.", "in_order": [{"state": "the surface before the step", "is": "a minimum", "bonded_neighbours_Å": {"Ge11": "Ge27 2.44, Ge23 2.44, Ge12 2.53", "Ge12": "Ge24 2.53, Ge28 2.53, Ge11 2.53"}, "loewdin_charges_e": {"Ge11": 0.2, "Ge12": -0.09, "mean of all atoms": 0.03}, "gap_eV": {"r²SCAN+rVV10": 0.72, "HSE06-D3(BJ)": 1.07}, "band_edges_from_the_vacuum_eV": {"r²SCAN+rVV10": {"highest_filled": -5.14, "lowest_empty": -4.41}, "HSE06-D3(BJ)": {"highest_filled": -5.23, "lowest_empty": -4.15}}, "dipole_e_Å": -0.1}, {"state": "the arriving gas", "is": "a molecule of SiH₂", "stiff_vibrations_per_cm": [2040, 2044], "bonded_neighbours_Å": {"Si145": "H147 1.52, H146 1.52"}, "loewdin_charges_e": {"Si145": 0.29, "mean of all atoms": 0.05}, "homo_lumo_gap_eV": {"r²SCAN+rVV10": 2.58, "HSE06-D3(BJ)": 3.01}}, {"state": "the path's start", "is": "no minimum, but the point from which DFT's free relaxation began, as the potential's search placed it", "energy_eV": -0.32, "lengths_Å": {"Si145–Ge11": 4.18, "Si145–Ge12": 3.75}}, {"state": "the path's end", "is": "a minimum", "energy_eV": -3.17, "lengths_Å": {"Si145–Ge11": 2.37, "Si145–Ge12": 2.36}, "stiff_vibrations_per_cm": [2182, 2212], "bonded_neighbours_Å": {"Ge11": "Si145 2.37, Ge23 2.45, Ge27 2.45, Ge12 2.60", "Ge12": "Si145 2.36, Ge28 2.43, Ge24 2.43, Ge11 2.60", "Si145": "H147 1.49, H146 1.49, Ge12 2.36, Ge11 2.37"}, "loewdin_charges_e": {"Ge11": -0.08, "Ge12": -0.07, "Si145": 0.39, "mean of all atoms": 0.03}, "gap_eV": {"r²SCAN+rVV10": 0.66, "HSE06-D3(BJ)": 1.01}, "dipole_e_Å": -0.01}]}, "structures": {"about": "Positions in Å of the reacting groups and the atoms that hold them, with the vacuum along +z. The slab is periodic in its plane, so two bonded atoms may be printed a cell apart. The minima and saddles are r²SCAN+rVV10's.", "the path's start": "Ge11 8.91 8.00 14.96; Ge12 11.28 8.03 15.82; Ge23 8.06 5.87 14.14; Ge24 11.89 6.15 14.21; Ge27 8.06 10.14 14.14; Ge28 11.89 9.88 14.18; Si145 9.46 8.09 19.10; H146 10.37 8.85 20.04; H147 8.68 9.36 18.77", "the path's end": "Ge11 8.61 8.00 15.22; Ge12 11.21 8.00 15.27; Ge23 8.11 5.87 14.12; Ge24 11.90 5.99 14.07; Ge27 8.11 10.13 14.13; Ge28 11.90 10.01 14.08; Si145 9.89 7.98 17.22; H146 9.93 6.74 18.03; H147 9.93 9.20 18.07"}, "notes_on_the_results": {"doubts": ["The single point of the arriving gas has a force of 0.24 eV/Å, where the run that made its structure had 0.01."]}, "run_times": ["relaxations with the learned potential PET-MAD and D3(BJ) (144 atoms): 27 s on 8 vCPUs (AMD EPYC).", "r²SCAN+rVV10 relaxation in our DFT code, with the learned potential PET-MAD choosing the steps, 2 runs (144 atoms): 70 to 76 s each on 16 vCPUs (AMD EPYC).", "r²SCAN+rVV10 single point in our DFT code, with a search for lower electronic states, 4 runs (144 to 147 atoms): 153 to 532 s each on 16 vCPUs (AMD EPYC, Intel Xeon).", "search for the step's paths with the learned potential PET-MAD and D3(BJ) (147 atoms): 873 s on 16 vCPUs (AMD EPYC).", "r²SCAN+rVV10 relaxation of a molecule in our DFT code, with the learned potential PET-MAD choosing the steps (3 atoms): 16 s on 8 vCPUs (AMD EPYC).", "r²SCAN+rVV10 single point of a molecule in our DFT code, with a search for lower electronic states (3 atoms): 55 s on 8 vCPUs (AMD EPYC).", "r²SCAN+rVV10 search for saddles and their ends in our DFT code, with the learned potential PET-MAD choosing the steps (147 atoms): 585 s on 16 vCPUs (AMD EPYC).", "rev-vdW-DF2 single point of a molecule in our DFT code, with a search for lower electronic states (3 atoms): 14 s on 8 vCPUs (AMD EPYC).", "RPBE single point of a molecule in our DFT code, with a search for lower electronic states (3 atoms): 8 s on 8 vCPUs (AMD EPYC).", "HSE06-D3(BJ) single point of a molecule in our DFT code, with a search for lower electronic states (3 atoms): 20 s on 8 vCPUs (AMD EPYC).", "rev-vdW-DF2 single point in our DFT code, with a search for lower electronic states, 2 runs (144 to 147 atoms): 159 to 181 s each on 16 vCPUs (AMD EPYC).", "RPBE single point in our DFT code, with a search for lower electronic states, 2 runs (144 to 147 atoms): 130 to 156 s each on 16 vCPUs (AMD EPYC).", "HSE06-D3(BJ) single point in our DFT code, with a search for lower electronic states (144 atoms): 44 s on one H200.", "HSE06-D3(BJ) single point in our DFT code, with a search for lower electronic states (147 atoms): 40 s on one H100.", "r²SCAN+rVV10 force constants by finite differences in our DFT code, 2 runs (144 to 147 atoms): 1,263 to 5,376 s each on 16 vCPUs (AMD EPYC, Intel Xeon).", "r²SCAN+rVV10 force constants by finite differences in our DFT code (3 atoms): 43 s on 8 vCPUs (AMD EPYC)."]}